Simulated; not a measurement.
{"formula": "AgMo2O2(PO4)(P2O7)", "space_group": "P2_1/c", "property": "Bader charges", "method": {"name": "r²SCAN+U (U = 2.7 eV on Mo), with Bader's analysis of the density", "program": "our DFT code", "known_error": "In our tests on over 100 crystals, our DFT code's and VASP's mean charges of an element differed by 0.01 e in the median, and by about 0.3 e at most, in perchlorates, where our DFT code's match a calculation with all the electrons."}, "notes": ["Sites are numbered by element in the order of the structure's list, and are given only where an element's atoms differ by 0.05 e or more.", "A Bader charge is not an oxidation state: in a salt it's usually smaller, and in an alloy it also counts how the atoms share the space.", "Our own script averages the atoms' charges, and gives any maximum of the density on a bond between two like atoms of a non-metal or metalloid to those atoms.", "The remaining notes are on the crystal's structure and ground state.", "The gap in r²SCAN+U may be too narrow, but a U on Mo or W can also open a gap in a crystal that is really a metal.", "r²SCAN+U can choose the wrong magnetic order, or give one to a crystal that really has none.", "A U can give moments to a compound with one d electron that really has none, as it does the metal SrVO₃, and VO₂, whose ions really pair."], "values": {"mean_charges_e": {"Ag": 0.8, "Mo": 2.71, "P": 3.9, "O": -1.38}, "charges_of_unlike_sites_e": {"O1": -1.47, "O2": -1.48, "O3": -1.46, "O4": -1.47, "O5": -0.79, "O6": -1.59, "O7": -0.8, "O8": -1.52, "O9": -1.5, "O10": -1.45, "O11": -1.46, "O12": -1.47, "O13": -1.46}, "mean_basin_volumes_Å3": {"Ag": 19.8, "Mo": 9.9, "P": 2.8, "O": 15.4}}, "structure": {"cell": {"a": 6.398, "b": 22.348, "c": 8.688, "beta": 126.24}, "sites": [["Ag", "4e", 0.0406, 0.1303, 0.2008], ["Mo", "4e", 0.255, 0.7091, 0.0376], ["Mo", "4e", 0.4464, 0.0635, 0.7201], ["P", "4e", 0.0209, 0.0993, 0.799], ["P", "4e", 0.3557, 0.2041, 0.5863], ["P", "4e", 0.4674, 0.5831, 0.3462], ["O", "4e", 0.0608, 0.21, 0.4599], ["O", "4e", 0.0596, 0.6602, 0.7935], ["O", "4e", 0.1341, 0.0581, 0.7264], ["O", "4e", 0.1861, 0.5666, 0.7002], ["O", "4e", 0.1925, 0.7224, 0.4424], ["O", "4e", 0.2464, 0.1132, 0.0192], ["O", "4e", 0.2799, 0.06, 0.4826], ["O", "4e", 0.3159, 0.6243, 0.1774], ["O", "4e", 0.3635, 0.5783, 0.4642], ["O", "4e", 0.4204, 0.1894, 0.4438], ["O", "4e", 0.445, 0.1534, 0.7317], ["O", "4e", 0.484, 0.0231, 0.2092], ["O", "4e", 0.4932, 0.2381, 0.1903]], "relaxed_in": "r²SCAN+U (U = 2.7 eV on Mo)", "starting_structure": "a measured one from the Crystallography Open Database"}, "ground_state": {"method": "r²SCAN+U", "program": "our DFT code", "energy_above_hull_meV_per_atom": 0, "magnetic_order": "ferrimagnetic"}, "notes_on_the_results": {"notes": ["The remaining notes are on the crystal's structure and ground state.", "Its opposed Mo moments are equal, as in an antiferromagnet, and it counts as ferrimagnetic only because no symmetry relates their sites."]}, "run_times": {"this_property": ["Our DFT code, r²SCAN+U single point with Bader charges (76 atoms, 40 k-points, spin-polarised): 6.9 min on 16 vCPUs (AMD EPYC)."]}}